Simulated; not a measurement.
{"formula": "BaPtSn3", "space_group": "I4mm", "property": "Bader charges", "method": {"name": "r²SCAN, with Bader's analysis of the density", "program": "our DFT code", "known_error": "In our tests on over 100 crystals, our DFT code's and VASP's mean charges of an element differed by 0.01 e in the median, and by about 0.3 e at most, in perchlorates, where our DFT code's match a calculation with all the electrons."}, "notes": ["Sites are numbered by element in the order of the structure's list, and are given only where an element's atoms differ by 0.05 e or more.", "A Bader charge is not an oxidation state: in a salt it's usually smaller, and in an alloy it also counts how the atoms share the space.", "Our own script averages the atoms' charges, and gives any maximum of the density on a bond between two like atoms of a non-metal or metalloid to those atoms.", "Electrons between the atoms, as in an electride, count as an atom's unless the density has a maximum there.", "The values leave out spin–orbit coupling."], "values": {"mean_charges_e": {"Ba": 1.27, "Pt": -1.3, "Sn": 0.01}, "charges_of_unlike_sites_e": {"Sn1": -0.23, "Sn2": 0.13}, "mean_basin_volumes_Å3": {"Ba": 27.3, "Pt": 28.1, "Sn": 26.8}}, "structure": {"cell": {"a": 4.929, "c": 11.177}, "sites": [["Ba", "2a", 0, 0, 0], ["Pt", "2a", 0, 0, 0.3472], ["Sn", "2a", 0, 0, 0.584], ["Sn", "4b", 0, 0.5, 0.2484]], "relaxed_in": "r²SCAN", "starting_structure": "a calculated one from the Materials Project"}, "ground_state": {"method": "r²SCAN", "program": "our DFT code", "energy_above_hull_meV_per_atom": 0, "magnetic_order": "none"}, "run_times": {"this_property": ["Our DFT code, r²SCAN single point with Bader charges (5 atoms, 600 k-points): 15 s on 4 vCPUs (AMD EPYC)."]}}